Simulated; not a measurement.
{"material": "amorphous SiO₂/largely crystalline HfO₂ with an oxide layer of 75% Ta and 25% P", "family": "dipole layers between amorphous silica and largely crystalline hafnia", "design": {"dopant": "Ta", "codopant": "P", "share": 25}, "added_cations_1e14_per_cm2": {"P": 1.81, "Ta": 5.44}, "method": "Learned potentials made this structure. NEP89 quenched the two films, and PET-MAD relaxed them, and then, with every mass set to 25 u, melted the middle of the stack at 5000 K, held it at 3200 K for 4.5 ps, cooled it to 1400 K in 9 ps and then to 100 K, and relaxed it. r²SCAN at 500 eV (PAW, Γ point, dipole correction) then relaxed it for up to 12 steps, towards 0.12 eV/Å. Atoms tagged 0 stayed where the potentials put them, and those tagged 2 moved as one body. The undoped stacks' and crystalline oxides' values were calculated beforehand in the DFT code, with the same PAW files. A threshold shift is the vacuum step of a blank, which is the same stack with a layer of HfO₂, less this stack's. In trials with P alone, no chain of bonds joined the silica to the hafnia in 3 of 16 cells. The shift of such a cell is that of two separate faces with the oxide between them, and not of a bonded gate stack.", "check_against_measurements": "This method missed its check: for six elements, differences between mean shifts were 0.32 V off, where 0.25 was allowed and predicting no change gives 0.44. That supports a large change's direction, and not its size. The other quantities are unchecked.", "limits": "There is no silicon channel, gate metal or fixed charge, and the layer was put at the interface by hand. The potentials have no explicit long-range electrostatics. PET-MAD's energies favour large dipoles more than r²SCAN's do, so it probably exaggerates differences between layers. The slab's free faces can set its gap. The melt's height is fixed by an assumed volume for each oxide, which the added thickness mostly repeats.", "note": "This is one small glass. Its step scatters from glass to glass by 0.6 to 1.2 V, depending on the layer, so only the mean of many is a prediction. A state's shares are as the DFT code divides it among the atoms, and another division would give other shares.", "zero_of_the_shifts": "The blank only adds HfO₂ to HfO₂, which should shift nothing, yet its vacuum step lies 0.26 ± 0.05 V from that of the stack with no layer, for an unknown cause. So the zero of these shifts is unsure by about that much, and those from the blank were mostly more negative than the measured ones. This layer's mean shift is negative from the blank and positive from the stack with no layer, so the calculation doesn't show which way it moves a threshold.", "threshold_shift_of_all_cells_V": {"mean": -0.209, "standard_error": 0.077, "cells": 125, "mean_from_the_stack_with_no_layer": 0.042}, "r2SCAN": {"vacuum_step_hafnia_less_silica_eV": -1.051, "slab_gap_eV": 4.046, "highest_filled_state_shares": {"O": 0.96, "Si": 0.0, "Hf": 0.04, "P": 0.0, "Ta": 0.0}, "lowest_empty_state_shares": {"O": 0.33, "Si": 0.0, "Hf": 0.09, "P": 0.0, "Ta": 0.57}, "threshold_shift_V": -0.498, "largest_force_left_eV_per_angstrom": 0.516, "dopants": {"P": {"effective_coordination_number": 3.9, "oxygen_bond_angstrom": 1.541, "share_of_its_oxygens_on_Si": 0.25, "share_of_its_oxygens_on_Hf": 0.62}, "Ta": {"effective_coordination_number": 5.2, "oxygen_bond_angstrom": 1.945, "share_of_its_oxygens_on_Si": 0.25, "share_of_its_oxygens_on_Hf": 0.38}}, "Si_O_Si_bridges": 42, "oxygens_on_one_Si": 12, "O_O_bonds": 0}, "structure_from_the_learned_potentials": {"cell_angstrom": [10.5, 10.5, 30.0], "elements": "O O Si O O O O O O O Si O O O Si Si O O Si Si O O Si Si O O Si O Si Si O Si Si Si Si Si O Si Si O Si O Si O O O O O Si O O O O O O Si O O O O O O O Si O O Si O O O O O Hf O O Hf O O O O O Hf Hf Hf O Hf O O O O Hf O O O Hf O O Hf Hf O O O O O O O Hf O O O Hf Hf Hf O O O O O O O O Hf O O O Hf Hf Hf O Hf O Hf O O Hf O O O O Hf Hf Hf O O P O O O O P O O Ta Ta O Ta O O O Ta O O Ta O O O O O O O Ta O", "tags": "0101110100101101000010010111110001110000000001010000111101111101111110002112122122111122222122111122112112122111211221212211211212222112112212211111111111111111111111111111", "positions_angstrom": [[8.918, 8.432, 8.284], [1.424, 8.364, 11.958], [9.775, 1.052, 7.05], [8.017, 10.377, 9.966], [9.597, 8.519, 10.819], [5.633, 0.02, 10.919], [4.837, 8.443, 7.882], [2.758, 6.023, 11.596], [6.283, 1.078, 8.498], [0.777, 1.049, 6.463], [4.372, 5.92, 11.198], [5.702, 6.305, 5.453], [0.798, 0.055, 10.657], [4.694, 6.608, 9.805], [7.134, 6.383, 6.326], [0.739, 0.253, 13.96], [3.78, 4.45, 5.198], [2.109, 9.531, 5.338], [1.842, 8.138, 6.179], [5.511, 2.351, 7.852], [6.372, 8.384, 16.149], [2.535, 3.349, 7.152], [4.111, 5.93, 5.849], [9.563, 3.999, 10.281], [6.579, 3.515, 7.629], [10.148, 10.161, 12.924], [0.514, 1.344, 9.772], [4.972, 7.129, 12.209], [0.23, 9.358, 11.591], [8.394, 8.81, 9.788], [4.159, 5.885, 7.473], [8.142, 3.76, 7.351], [2.794, 3.078, 8.721], [1.355, 1.265, 16.601], [2.758, 2.263, 12.575], [1.773, 4.773, 10.992], [8.94, 2.442, 6.751], [2.239, 0.499, 6.036], [9.228, 8.556, 6.693], [8.087, 7.658, 5.924], [5.133, 6.892, 8.316], [8.111, 5.044, 6.326], [3.501, 2.99, 5.888], [4.367, 2.756, 8.921], [4.866, 2.257, 6.378], [10.362, 2.613, 10.486], [2.849, 6.98, 5.53], [8.603, 4.004, 11.558], [3.508, 9.333, 8.211], [3.264, 0.193, 7.317], [6.653, 6.576, 7.868], [2.259, 8.384, 7.748], [7.059, 8.022, 10.336], [1.963, 3.579, 12.054], [2.562, 0.235, 16.464], [4.034, 10.466, 11.128], [0.204, 7.961, 6.236], [2.469, 4.399, 9.584], [6.863, 2.29, 10.603], [6.935, 5.774, 11.525], [3.762, 9.607, 12.454], [0.355, 1.068, 15.314], [8.663, 4.085, 8.862], [6.71, 0.792, 10.022], [3.462, 9.754, 9.769], [0.236, 5.135, 10.598], [6.694, 7.32, 11.771], [1.907, 1.825, 9.152], [1.689, 1.217, 13.145], [9.102, 10.183, 6.441], [2.8, 1.732, 5.105], [9.939, 0.973, 8.67], [10.214, 7.912, 24.468], [4.565, 2.913, 16.888], [9.938, 0.146, 20.082], [6.713, 2.664, 24.471], [0.693, 2.826, 20.259], [1.466, 3.957, 24.842], [3.213, 1.189, 23.081], [4.705, 7.549, 20.377], [10.212, 9.164, 22.885], [3.213, 2.663, 24.468], [3.103, 8.687, 20.846], [10.301, 8.749, 20.764], [6.94, 3.558, 15.6], [7.022, 3.456, 17.514], [8.464, 1.518, 24.895], [3.213, 6.44, 23.083], [6.714, 6.439, 23.082], [8.462, 9.207, 24.843], [8.464, 5.327, 23.37], [8.464, 8.184, 21.19], [10.214, 6.441, 23.079], [1.462, 1.516, 24.893], [3.282, 8.925, 17.032], [5.205, 2.089, 20.515], [6.901, 7.172, 19.202], [9.443, 3.783, 20.067], [3.214, 7.913, 24.47], [4.963, 1.517, 24.894], [1.617, 10.288, 21.247], [4.154, 7.136, 17.628], [10.213, 1.19, 23.082], [3.521, 1.493, 11.367], [6.951, 10.162, 19.705], [4.964, 6.767, 24.895], [2.978, 7.942, 13.114], [6.712, 9.162, 22.886], [10.212, 3.914, 22.888], [3.036, 9.704, 19.078], [6.564, 8.549, 20.796], [8.5, 0.916, 18.857], [6.715, 7.912, 24.47], [1.453, 7.616, 20.852], [8.835, 2.846, 18.15], [4.959, 3.958, 24.843], [8.46, 3.959, 24.845], [3.209, 1.871, 18.786], [6.714, 1.19, 23.083], [8.128, 2.288, 20.501], [8.466, 6.766, 24.895], [4.963, 0.076, 23.37], [7.642, 9.863, 14.757], [6.03, 5.497, 17.237], [3.213, 3.913, 22.885], [1.342, 1.104, 19.726], [6.44, 3.504, 20.966], [1.462, 0.077, 23.367], [5.128, 5.098, 21.131], [4.963, 5.327, 23.37], [4.963, 9.207, 24.843], [8.462, 0.078, 23.37], [6.713, 3.912, 22.887], [4.868, 10.006, 21.147], [5.096, 5.89, 19.138], [1.461, 9.208, 24.841], [8.246, 10.331, 17.222], [8.364, 4.886, 21.289], [3.214, 9.162, 22.885], [10.214, 2.663, 24.471], [5.018, 0.553, 19.344], [1.462, 5.327, 23.37], [1.462, 6.767, 24.895], [9.858, 8.161, 18.855], [0.876, 8.017, 15.098], [1.54, 6.905, 14.309], [1.332, 8.111, 16.545], [5.011, 9.998, 17.46], [8.516, 6.994, 16.505], [3.316, 3.084, 17.774], [6.511, 1.545, 18.007], [6.622, 6.486, 14.648], [7.855, 7.996, 14.849], [6.591, 10.356, 16.328], [3.462, 4.404, 18.5], [5.253, 3.015, 14.89], [6.583, 4.394, 19.21], [4.488, 4.921, 15.074], [3.88, 7.951, 15.12], [5.155, 6.49, 15.834], [7.552, 8.013, 12.916], [6.325, 3.16, 13.263], [6.712, 3.845, 11.649], [9.892, 8.122, 14.796], [4.836, 4.401, 11.304], [3.737, 2.63, 13.785], [2.04, 2.831, 16.861], [9.417, 5.331, 18.736], [5.697, 1.176, 15.269], [0.462, 0.994, 17.926], [8.618, 6.928, 18.325], [1.556, 9.335, 14.406]]}, "structure_after_r2SCAN": {"cell_angstrom": [10.5, 10.5, 30.0], "elements": "O O Si O O O O O O O Si O O O Si Si O O Si Si O O Si Si O O Si O Si Si O Si Si Si Si Si O Si Si O Si O Si O O O O O Si O O O O O O Si O O O O O O O Si O O Si O O O O O Hf O O Hf O O O O O Hf Hf Hf O Hf O O O O Hf O O O Hf O O Hf Hf O O O O O O O Hf O O O Hf Hf Hf O O O O O O O O Hf O O O Hf Hf Hf O Hf O Hf O O Hf O O O O Hf Hf Hf O O P O O O O P O O Ta Ta O Ta O O O Ta O O Ta O O O O O O O Ta O", "tags": "0101110100101101000010010111110001110000000001010000111101111101111110002112122122111122222122111122112112122111211221212211211212222112112212211111111111111111111111111111", "positions_angstrom": [[8.918, 8.432, 8.284], [1.372, 8.338, 11.943], [9.775, 1.052, 7.05], [7.985, 10.365, 9.969], [9.585, 8.499, 10.793], [5.592, -0.059, 10.901], [4.837, 8.443, 7.882], [2.74, 5.998, 11.613], [6.283, 1.078, 8.498], [0.777, 1.049, 6.463], [4.365, 5.911, 11.215], [5.702, 6.305, 5.453], [0.79, 0.047, 10.658], [4.693, 6.573, 9.805], [7.134, 6.383, 6.326], [0.655, 0.222, 13.948], [3.78, 4.45, 5.198], [2.109, 9.531, 5.338], [1.842, 8.138, 6.179], [5.511, 2.351, 7.852], [6.191, 8.205, 16.499], [2.535, 3.349, 7.152], [4.111, 5.93, 5.849], [9.534, 3.98, 10.301], [6.579, 3.515, 7.629], [10.081, 10.154, 12.883], [0.503, 1.344, 9.783], [4.943, 7.12, 12.22], [0.192, 9.352, 11.57], [8.366, 8.796, 9.791], [4.159, 5.885, 7.473], [8.142, 3.76, 7.351], [2.794, 3.078, 8.721], [1.214, 1.189, 16.57], [2.748, 2.222, 12.621], [1.761, 4.736, 11.011], [8.94, 2.442, 6.751], [2.239, 0.499, 6.036], [9.228, 8.556, 6.693], [8.087, 7.658, 5.924], [5.133, 6.892, 8.316], [8.111, 5.044, 6.326], [3.501, 2.99, 5.888], [4.367, 2.756, 8.921], [4.866, 2.257, 6.378], [10.318, 2.585, 10.519], [2.849, 6.98, 5.53], [8.539, 3.979, 11.548], [3.508, 9.333, 8.211], [3.264, 0.193, 7.317], [6.653, 6.576, 7.868], [2.259, 8.384, 7.748], [7.066, 7.991, 10.397], [1.957, 3.528, 12.059], [2.348, 0.079, 16.444], [3.997, 10.412, 11.151], [0.204, 7.961, 6.236], [2.452, 4.392, 9.59], [6.77, 2.234, 10.718], [6.888, 5.734, 11.558], [3.692, 9.538, 12.47], [0.212, 1.019, 15.279], [8.663, 4.085, 8.862], [6.663, 0.77, 10.043], [3.42, 9.732, 9.774], [0.218, 5.097, 10.639], [6.679, 7.285, 11.834], [1.897, 1.837, 9.17], [1.683, 1.157, 13.188], [9.102, 10.183, 6.441], [2.8, 1.732, 5.105], [9.939, 0.973, 8.67], [9.556, 7.345, 24.684], [4.396, 2.914, 17.011], [9.653, -0.201, 19.776], [6.056, 2.097, 24.686], [0.225, 2.516, 20.469], [0.809, 3.39, 25.058], [2.556, 0.622, 23.297], [3.999, 7.224, 20.61], [9.554, 8.597, 23.1], [2.556, 2.096, 24.684], [2.462, 8.419, 21.01], [9.726, 8.61, 20.908], [6.818, 3.461, 15.888], [6.835, 3.281, 17.808], [7.806, 0.952, 25.111], [2.556, 5.873, 23.299], [6.057, 5.872, 23.298], [7.804, 8.64, 25.058], [7.806, 4.76, 23.586], [7.787, 9.229, 21.454], [9.557, 5.874, 23.295], [0.805, 0.95, 25.109], [2.929, 8.774, 17.116], [4.656, 1.695, 20.799], [6.326, 6.837, 19.723], [8.91, 3.331, 20.33], [2.556, 7.346, 24.686], [4.306, 0.95, 25.11], [0.966, 9.951, 21.409], [3.843, 6.994, 17.761], [9.555, 0.623, 23.298], [3.512, 1.445, 11.415], [6.131, 9.776, 19.619], [4.307, 6.2, 25.11], [2.853, 7.906, 13.142], [6.055, 8.596, 23.102], [9.555, 3.347, 23.104], [2.557, 9.602, 19.225], [5.885, 8.388, 21.011], [7.805, 0.481, 19.265], [6.057, 7.345, 24.685], [0.827, 7.364, 20.898], [8.466, 2.313, 18.548], [4.302, 3.391, 25.059], [7.802, 3.392, 25.06], [2.919, 1.816, 18.778], [6.056, 0.623, 23.298], [7.579, 1.893, 20.832], [7.808, 6.2, 25.111], [4.306, -0.49, 23.585], [7.2, 9.699, 14.907], [6.004, 5.585, 17.491], [2.556, 3.346, 23.1], [0.905, 0.849, 19.77], [5.826, 3.18, 21.141], [0.805, -0.49, 23.583], [4.499, 4.723, 21.35], [4.306, 4.76, 23.586], [4.305, 8.64, 25.059], [7.804, -0.489, 23.585], [6.056, 3.345, 23.102], [4.264, 9.669, 21.362], [4.542, 5.654, 19.398], [0.804, 8.641, 25.056], [7.881, 10.232, 17.406], [7.725, 4.472, 21.445], [2.556, 8.595, 23.101], [9.556, 2.096, 24.686], [4.411, 0.348, 19.443], [0.805, 4.76, 23.586], [0.805, 6.2, 25.11], [8.91, 7.548, 19.38], [0.655, 7.946, 15.075], [1.354, 6.853, 14.29], [1.037, 8.012, 16.545], [4.591, 9.867, 17.496], [8.329, 6.906, 16.647], [3.064, 3.005, 17.767], [6.066, 1.363, 18.23], [6.35, 6.477, 14.767], [7.638, 7.884, 15.023], [6.249, 10.243, 16.524], [2.999, 4.339, 18.479], [5.169, 2.991, 15.047], [5.74, 3.974, 19.315], [4.357, 4.86, 15.332], [3.701, 7.884, 15.265], [4.934, 6.473, 16.05], [7.513, 7.895, 13.041], [6.326, 3.24, 13.45], [6.65, 3.809, 11.767], [9.674, 8.069, 14.797], [4.798, 4.379, 11.365], [3.714, 2.627, 13.827], [1.933, 2.732, 16.7], [8.355, 4.733, 18.708], [5.492, 1.146, 15.419], [0.376, 1.016, 17.907], [7.772, 6.473, 18.365], [1.387, 9.255, 14.403]]}, "run_times": ["melt and quench of 2 cells with the learned potential PET-MAD, 64 runs (172 atoms): 3,131 to 8,071 s each on 4 vCPUs (AMD EPYC).", "r²SCAN relaxation, 128 runs (172 atoms): 114 to 1,486 s each on 16 vCPUs (AMD EPYC, Intel Xeon).", "HSE06 single point, 4 runs (172 atoms): 612 to 1,026 s each on 16 vCPUs (AMD EPYC, Intel Xeon)."]}